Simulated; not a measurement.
{"formula": "KCuFe2Cl8", "space_group": "P-3", "property": "effective masses", "method": {"name": "r²SCAN+U+rVV10 without spin–orbit coupling or phonons, as the bare bands' conductivity masses, averaged over each edge's carriers at 300 K", "program": "The DFT code and BoltzTraP2 26.3.1"}, "notes": ["A carrier's mass is the harmonic mean over directions.", "The distance to the next band is the least at one k-point, among the states within 0.1 eV of the edge.", "The masses are averaged over magnetic domains.", "The moments are held in their order, which a real crystal may have lost at 300 K. Another order, even of nearly the same energy, can halve or double a heavy mass.", "Values are capped at 50 mₑ. A heavier mass is only rough, and the interpolation's noise can make it far too light.", "These masses can depend strongly on the U, and with the same U two codes differed by a quarter in one of our tests. Real carriers in such a crystal may hop as small polarons, which are left out.", "The remaining notes are on the crystal's structure and ground state.", "r²SCAN binds monovalent Cu in halides too weakly against divalent Cu and the metal, by 0.3 to 0.5 eV for each Cu atom in our tests against measurement. So it makes the real CuCl, CuBr and CuI unstable, and halides with less Cu too stable.", "In our tests on five chlorides and bromides, the gap in r²SCAN with a U was up to 1.5 eV too narrow.", "r²SCAN+U+rVV10 can choose the wrong magnetic order, or give one to a crystal that really has none."], "caution": "Some of these results are doubtful; see the notes after them.", "values": {"electron_mass_mₑ": 17, "electron_masses_by_direction_mₑ": {"in the ab plane": 12, "along c": "over 50"}, "electron_density_of_states_mass_mₑ": 11, "effective_density_of_conduction_states_at_300_K_per_cm3": 9.7e+20, "distance_to_the_next_conduction_band_of_its_spin_eV": 0.03, "hole_mass_mₑ": 42, "hole_masses_by_direction_mₑ": {"in the ab plane": 37, "along c": "over 50"}, "hole_density_of_states_mass_mₑ": 19, "effective_density_of_valence_states_at_300_K_per_cm3": 2.1e+21, "distance_to_the_next_valence_band_of_its_spin_eV": 0.0}, "structure": {"cell": {"a": 6.207, "c": 8.713}, "sites": [["K", "1a", 0, 0, 0], ["Cu", "1b", 0, 0, 0.5], ["Fe", "2d", "1/3", "2/3", 0.2591], ["Cl", "2d", "1/3", "2/3", 0.0058], ["Cl", "6g", -0.0027, 0.317, 0.3319]], "relaxed_in": "r²SCAN+U+rVV10 (U = 2.5 eV on Fe)", "starting_structure": "a calculated one from the Alexandria database"}, "ground_state": {"method": "r²SCAN+U+rVV10", "program": "dft", "energy_above_hull_meV_per_atom": 57, "magnetic_order": "antiferromagnetic"}, "notes_on_the_results": {"notes": ["Electrons: 12.3 mₑ in the ab plane and 95 along c, with a harmonic mean of 17.3. Their density-of-states mass, with all bands and valleys, is 11.4 mₑ. At the edge's own wavevector, the next band of its spin lies 0.06 eV higher. Among the states within 0.1 eV of the edge, that vertical distance falls to about 0.03 eV.", "Holes: 37.0 mₑ in the ab plane and 56 along c, with a harmonic mean of 41.8. Their density-of-states mass, with all bands and valleys, is 19.0 mₑ. At the edge's own wavevector, the next band of its spin lies 0.04 eV lower. Among the states within 0.1 eV of the edge, that vertical distance falls to zero.", "The gap of these bands, 1.00 eV, is well under HSE06's, 1.92, but HSE06 can overstate the gaps of such compounds, so either may be the nearer.", "The magnetic cell is twice as large as the crystal's primitive cell. That folds the bands, so the next band can be the same one, brought from another wavevector.", "A check of the slopes at some points suggests that the interpolation makes the holes about 8% too heavy."], "on_the_method": {"known_error": "We have no test on magnets or on bands as narrow as its electrons' and holes', whose masses depend strongly on the functional and the U, and whose real carriers often hop as small polarons."}}, "run_times": {"this_property": ["r²SCAN+U+rVV10 single point with band energies, 4 runs (24 atoms, 72 k-points, spin-polarised): from 42 s (bands at 46 k-points) to 4.6 min (bands at 320 k-points) on 16 vCPUs, summing to 12 min.", "BoltzTraP2, band interpolation and Boltzmann transport (24 atoms, 28 bands, 302 irreducible k-points): 4 s on 4 vCPUs (AMD EPYC).", "Together these used 3.2 vCPU-hours."]}}